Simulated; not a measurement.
{"formula": "Ag7Zr6F31", "space_group": "R-3", "property": "surface energy and band edges", "of": {"face": "(1 0 -1 0)", "termination": "half a plane of F, with F (out of AgF3) at 0.66 Å, F (out of 3 F) at 0.99 Å, Zr at 1.26 Å, F at 1.36 Å, F at 1.57 Å, Zr at 1.91 Å, 2 F (out of 3 F) at 2.02 Å, AgF at 2.16 Å, AgF2 (out of AgF3) at 2.47 Å, ZrF3 at 2.89 Å, half a plane of F at 3.09 Å and AgF at 3.22 Å beneath it as cut"}, "method": {"name": "r²SCAN on a slab", "program": "dft"}, "notes": ["The cut isn't flat, but goes round some atoms.", "The cut breaks 14.7 Ag–F (2.44 to 2.51 Å) and 5.9 Zr–F (2.18 to 2.20 Å) bonds per nm², for the two new faces together.", "The slab is bare and stoichiometric. A learned potential (PET-OMat) chose its cut and starting positions, from which r²SCAN relaxed it, with its middle held.", "The remaining notes are on the crystal's structure and ground state.", "r²SCAN puts Cu's and Ag's filled d levels too high, so such a compound's gap is typically 1 to 2 eV too narrow, and can close."], "caution": "Some of these results are doubtful; see the notes after them.", "structure": {"cell": {"a": 13.959, "c": 9.751}, "sites": [["Ag", "3a", 0, 0, 0], ["Ag", "18f", 0.0287, 0.4453, 0.6568], ["Zr", "18f", 0.0541, 0.8661, 0.3292], ["F", "3b", 0, 0, 0.5], ["F", "18f", 0.0229, 0.4475, 0.9261], ["F", "18f", 0.0363, 0.9108, 0.7174], ["F", "18f", 0.0413, 0.429, 0.4032], ["F", "18f", 0.048, 0.2104, 0.4976], ["F", "18f", 0.0547, 0.8752, 0.1175]], "relaxed_in": "r²SCAN", "starting_structure": "a measured one from the Crystallography Open Database", "slab": {"atoms": 132, "thickness_A": 12.1, "surface_cell": {"a": 9.75, "b": 13.96, "gamma": 90.0}}}, "values": {"surface_energy_J_per_m2": null, "ionisation_energy_eV": null, "electron_affinity_eV": null}, "ground_state": {"method": "r²SCAN", "program": "dft", "energy_above_hull_meV_per_atom": 0, "magnetic_order": "none"}, "notes_on_the_results": {"notes": ["More than 3.5 Å below the face, neighbouring atoms move 0.6 Å against each other as the slab relaxes, so it may no longer be a piece of this crystal. So its figures are unreliable, and none is given as a value."], "on_the_method": {"known_error": "None applies, since it gives no value."}}, "run_times": {"this_property": ["The learned potential PET-OMat, first guess at the structure, which DFT may not use (44 atoms): 9 s on 4 vCPUs (AMD EPYC).", "The learned potential PET-OMat, screening and relaxations of candidate slabs, 10 runs: from 7 s (at most 128 atoms) to 19 min (at most 200 atoms, 10 faces) on 16 vCPUs, summing to 46 min.", "r²SCAN single point, 17 runs: from 15 s (44 atoms, 32 k-points) to 11 min (132 atoms, 49 k-points, cell with vacuum) on 16 vCPUs, summing to 56 min.", "r²SCAN single point (44 atoms, 20 k-points): 36 s on 4 vCPUs (Intel Xeon).", "r²SCAN single point (132 atoms, 36 k-points, cell with vacuum): 6.2 min on 32 vCPUs (AMD EPYC).", "r²SCAN relaxation in a fixed cell, 3 runs (cell with vacuum): from 81 s (132 atoms, 4 k-points, 5 steps) to 4.7 min (264 atoms, 2 k-points, 13 steps) on 16 vCPUs (AMD EPYC), summing to 7.9 min.", "r²SCAN single point with band energies, 2 runs: 7 s (44 atoms, 3×3×3 k-mesh, bands at 1 k-point) and 6.6 min (264 atoms, 3 k-points, bands at 11 k-points, cell with vacuum) on 16 vCPUs (AMD EPYC).", "HSE06 single point with band energies (44 atoms, 3×3×3 k-mesh, bands at 1 k-point): 35 s on 32 vCPUs (Intel Xeon).", "Together these used 35 vCPU-hours.", "These runs were for 7 cuts of its faces together."]}}